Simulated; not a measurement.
{"formula": "Ag2GaAl3", "space_group": "P6_3/mmc", "property": "plasma frequency and Fermi velocity", "method": {"name": "r²SCAN", "program": "The DFT code and BoltzTraP2 26.3.1", "known_error": "In our tests on 28 metals, its plasma frequencies missed the measured ones by 13% in the median and were mostly too high, most of all in the magnets Fe and FeSn, at 1.7 and 2.6 times the measured."}, "notes": ["BoltzTraP2 interpolated the bands from 1364 irreducible k-points. The sums over the Fermi surface are at 300 K, without spin–orbit coupling. The plasma frequency is Drude's, unscreened. All electrons are taken to have one mean free path λ, which isn't calculated. Correlations that make electrons heavier are left out."], "values": {"plasma_frequency_eV": 6.45, "rms_fermi_velocity_1e5_m_per_s": 9.72, "resistivity_times_mean_free_path_1e-16_ohm_m2": 12.6, "lowest_plasma_frequency_eV": 4.63, "highest_plasma_frequency_eV": 7.19, "resistivity_times_mean_free_path_along_best_axis_1e-16_ohm_m2": 10.6, "resistivity_times_mean_free_path_along_worst_axis_1e-16_ohm_m2": 19.7}, "structure": {"cell": {"a": 2.96, "c": 26.093}, "sites": [["Ag", "4f", "1/3", "2/3", 0.0838], ["Ga", "2b", 0, 0, 0.25], ["Al", "2a", 0, 0, 0], ["Al", "4f", "1/3", "2/3", 0.6671]], "relaxed_in": "r²SCAN", "starting_structure": "a calculated one from the Alexandria database"}, "ground_state": {"method": "r²SCAN", "program": "dft", "energy_above_hull_meV_per_atom": 47, "magnetic_order": "none"}, "notes_on_the_results": {"notes": ["The plasma frequency is 7.19 eV in the ab plane and 4.63 along c, with a root mean square of 6.45. On their own k-mesh, these sums have 0.28 states per eV and atom at the Fermi level.", "The resistivity times λ is 10.6 × 10⁻¹⁶ Ω m² in the ab plane and 19.7 along c, with a harmonic mean of 12.6."]}, "run_times": {"this_property": ["r²SCAN single point with band energies (12 atoms, 338 k-points, bands at 60 k-points): 20 s on 4 vCPUs (AMD EPYC).", "r²SCAN single point with band energies, 9 runs (12 atoms, 338 k-points): from 10 s (bands at 104 k-points) to 22 s (bands at 320 k-points) on 16 vCPUs (AMD EPYC), summing to 2.4 min.", "BoltzTraP2, band interpolation and Boltzmann transport, 5 runs (12 atoms, 9 bands): from 16 s (104 irreducible k-points) to 28 s (1,364 irreducible k-points) on 4 vCPUs (AMD EPYC), summing to 96 s.", "Together these used 46 vCPU-minutes."]}}